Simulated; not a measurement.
{"formula": "ZrVF6", "space_group": "Fm-3m", "property": "band gap and magnetic moments under pressure", "method": {"name": "r²SCAN+U (U = 1 eV on V), from cells of slightly less and more volume with the shape and atoms relaxed, at 0 K", "program": "dft", "known_error": "In our tests of r²SCAN on nine mostly stiff crystals without moments, the gap's dE/d ln V was on average 1.0 eV from the measured one and its dE/dP 7 meV per GPa, though a soft crystal's error per GPa can be many times that, and those tests say nothing of a magnet's slopes."}, "notes": ["The remaining notes are on the crystal's structure and ground state.", "In our tests on five chlorides and bromides, the gap in r²SCAN with a U was up to 1.5 eV too narrow. We have tested no fluoride, whose gap may be several eV too narrow.", "r²SCAN+U can choose the wrong magnetic order, or give one to a crystal that really has none."], "structure": {"cell": {"a": 8.162}, "sites": [["Zr", "4a", 0, 0, 0], ["V", "4b", 0.5, 0.5, 0.5], ["F", "24e", 0.2467, 0, 0]], "relaxed_in": "r²SCAN+U (U = 1 eV on V)", "starting_structure": "a measured one from the Crystallography Open Database"}, "values": {"gap_slope_with_pressure_meV_per_GPa": -47.7, "gap_slope_with_log_volume_eV": 3.9, "least_direct_gap_slope_with_log_volume_eV": 3.51, "log_moment_slope_with_log_volume": 0.1, "hydrostatic_bulk_modulus_GPa": 81.8}, "ground_state": {"method": "r²SCAN+U", "program": "dft", "energy_above_hull_meV_per_atom": 2, "band_gap_eV": 2.37, "magnetic_order": "antiferromagnetic"}, "notes_on_the_results": {"notes": ["With 2% less and more volume (steps of 0.02 in ln V), and the shape and atoms relaxed, in the same magnetic order, the pressure changes by +1.72 and −1.55 GPa, which is a bulk modulus of 81.8 GPa.", "The r²SCAN+U gap changes by −75 meV when squeezed and by +81 meV when stretched, so dE/d ln V is 3.90 eV and dE/dP is −47.7 meV per GPa.", "The least direct gap changes by −67 meV when squeezed and by +74 meV when stretched, so its dE/d ln V is 3.51 eV and its dE/dP is −42.9 meV per GPa.", "The integral of the spin density's size, which is 0.38 μB per atom, changes by −0.21% when squeezed and by +0.19% when stretched, so d ln m/d ln V is 0.10."]}, "run_times": {"this_property": ["r²SCAN+U relaxation in a fixed cell, 5 runs (16 atoms, 150 k-points, spin-polarised): from 10 s (3 steps) to 16 s (2 steps) on 16 vCPUs, summing to 63 s.", "r²SCAN+U single point with band energies, 3 runs (16 atoms, 150 k-points, bands at 17 k-points, spin-polarised): 7 to 8 s each on 16 vCPUs (AMD EPYC), summing to 22 s.", "Together these used 23 vCPU-minutes."]}}